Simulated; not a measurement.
{"series": "on AlN(10-10), with one NH₂ on each top Al and one H on each top N: first AlMe₂Cl monomer binds at N–H and loses Me as CH₄; and in this step an H atom takes the grafted group's L, as HL", "what_changes": "which ligand L reacts", "about": "These values are gathered from the members' own records, and the series may have further members that aren't given here. A pair of members is compared in the methods that have both. The methods disagree on it if two put it in opposite orders, each by more than any stated margin, and it's otherwise too close to tell if one is within that margin. Signs are counted likewise. A percentage is null where the mean size is within the margin. Agreement between methods doesn't show that they're right.", "quantities": [{"quantity": "the adsorption energy, in eV", "methods_and_checks": ["Plane-wave PAW DFT on slabs in VASP 6.6.1, with no zero-point terms. A learned potential proposed the structures, r²SCAN+rVV10 converged them, and any other method is a single point on those. This sort of step hasn't been checked against measurements. Where 17 of our saddles' energies from the gas were set against experiments, mostly for small molecules on silicon and metals, r²SCAN+rVV10 was off by 0.38 eV on average (70% of their mean size), and too low in 16. On the same structures the error was 0.30 eV (55%) in rev-vdW-DF2, 0.28 eV (51%) in RPBE. These checks, and any counts of repeated searches, are from calculations in our DFT code, another code. On our DFT code's structures for 81 cases, VASP's barriers and energies differed from that code's by a mean 0.016 eV in r²SCAN+rVV10 (1.4% of their mean size), by 0.009 eV or less in HSE06-D3(BJ) and RPBE (under 1%), and by 0.031 eV in rev-vdW-DF2 (3%). In the 38 quickest of 64 cases that were repeated whole, r²SCAN+rVV10's values differed by a median 0.013 eV (1%). But three of those searches ended with another path or site, and had values up to fourfold, or 1.5 eV, apart. RPBE has no dispersion term, so can put a state that dispersion binds, as it does a large adsorbed molecule, far too high. The methods' agreement is therefore also counted without it."], "members": [{"member": "Cl", "note": "Its own record lists a doubt.", "r²SCAN+rVV10": 0.02, "HSE06-D3(BJ)": 0.03, "rev-vdW-DF2": 0.03, "RPBE": 0.0}, {"member": "Me", "r²SCAN+rVV10": -0.13, "HSE06-D3(BJ)": -0.01, "rev-vdW-DF2": -0.12, "RPBE": 0.15}], "agreement": {"margin": 0.03, "all methods but RPBE": {"on_each_member's_sign": {"agree": 0, "disagree": 0, "too_close_to_tell": 2}, "on_each_pair's_order": {"agree": 1, "disagree": 0}}, "all methods": {"on_each_member's_sign": {"agree": 0, "disagree": 1, "too_close_to_tell": 1}, "on_each_pair's_order": {"agree": 0, "disagree": 1}}, "HSE06-D3(BJ) against r²SCAN+rVV10": {"on_each_member's_sign": {"agree": 0, "disagree": 0, "too_close_to_tell": 2}, "on_each_pair's_order": {"agree": 1, "disagree": 0}, "mean_difference": 0.065, "mean_absolute_difference_as_percent_of_the_mean_size": 86.7, "mean_absolute_difference_in_changes_between_members_as_percent_of_their_mean_size": 73.3}, "rev-vdW-DF2 against r²SCAN+rVV10": {"on_each_member's_sign": {"agree": 1, "disagree": 0, "too_close_to_tell": 1}, "on_each_pair's_order": {"agree": 1, "disagree": 0}, "mean_difference": 0.01, "mean_absolute_difference_as_percent_of_the_mean_size": 13.3, "mean_absolute_difference_in_changes_between_members_as_percent_of_their_mean_size": 0.0}, "RPBE against r²SCAN+rVV10": {"on_each_member's_sign": {"agree": 0, "disagree": 1, "too_close_to_tell": 1}, "on_each_pair's_order": {"agree": 0, "disagree": 1}, "mean_difference": 0.13, "mean_absolute_difference_as_percent_of_the_mean_size": 200.0, "mean_absolute_difference_in_changes_between_members_as_percent_of_their_mean_size": 200.0}}}, {"quantity": "the reaction energy, in eV", "methods_and_checks": ["Plane-wave PAW DFT on slabs in VASP 6.6.1, with no zero-point terms. A learned potential proposed the structures, r²SCAN+rVV10 converged them, and any other method is a single point on those. This sort of step hasn't been checked against measurements. Where 17 of our saddles' energies from the gas were set against experiments, mostly for small molecules on silicon and metals, r²SCAN+rVV10 was off by 0.38 eV on average (70% of their mean size), and too low in 16. On the same structures the error was 0.30 eV (55%) in rev-vdW-DF2, 0.28 eV (51%) in RPBE. These checks, and any counts of repeated searches, are from calculations in our DFT code, another code. On our DFT code's structures for 81 cases, VASP's barriers and energies differed from that code's by a mean 0.016 eV in r²SCAN+rVV10 (1.4% of their mean size), by 0.009 eV or less in HSE06-D3(BJ) and RPBE (under 1%), and by 0.031 eV in rev-vdW-DF2 (3%). In the 38 quickest of 64 cases that were repeated whole, r²SCAN+rVV10's values differed by a median 0.013 eV (1%). But three of those searches ended with another path or site, and had values up to fourfold, or 1.5 eV, apart. RPBE has no dispersion term, so can put a state that dispersion binds, as it does a large adsorbed molecule, far too high. The methods' agreement is therefore also counted without it."], "members": [{"member": "Cl", "note": "Its own record lists a doubt.", "r²SCAN+rVV10": 1.0, "HSE06-D3(BJ)": 1.06, "rev-vdW-DF2": 0.75, "RPBE": 0.39}, {"member": "Me", "r²SCAN+rVV10": -1.27, "HSE06-D3(BJ)": -1.17, "rev-vdW-DF2": -1.41, "RPBE": -1.73}], "agreement": {"margin": 0.03, "all methods but RPBE": {"on_each_member's_sign": {"agree": 2, "disagree": 0}, "on_each_pair's_order": {"agree": 1, "disagree": 0}}, "all methods": {"on_each_member's_sign": {"agree": 2, "disagree": 0}, "on_each_pair's_order": {"agree": 1, "disagree": 0}}, "HSE06-D3(BJ) against r²SCAN+rVV10": {"on_each_member's_sign": {"agree": 2, "disagree": 0}, "on_each_pair's_order": {"agree": 1, "disagree": 0}, "mean_difference": 0.08, "mean_absolute_difference_as_percent_of_the_mean_size": 7.0, "mean_absolute_difference_in_changes_between_members_as_percent_of_their_mean_size": 1.8}, "rev-vdW-DF2 against r²SCAN+rVV10": {"on_each_member's_sign": {"agree": 2, "disagree": 0}, "on_each_pair's_order": {"agree": 1, "disagree": 0}, "mean_difference": -0.195, "mean_absolute_difference_as_percent_of_the_mean_size": 17.2, "mean_absolute_difference_in_changes_between_members_as_percent_of_their_mean_size": 4.8}, "RPBE against r²SCAN+rVV10": {"on_each_member's_sign": {"agree": 2, "disagree": 0}, "on_each_pair's_order": {"agree": 1, "disagree": 0}, "mean_difference": -0.535, "mean_absolute_difference_as_percent_of_the_mean_size": 47.1, "mean_absolute_difference_in_changes_between_members_as_percent_of_their_mean_size": 6.6}}}]}